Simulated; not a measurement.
{"formula": "ErMnSn2", "space_group": "Pbam", "property": "magnetic ground state among collinear orders", "method": {"name": "r²SCAN", "program": "our DFT code", "known_error": "On metals of V to Ni other than oxides and halides in our tests, it told rightly whether a magnet has a net moment or is an antiferromagnet in 82 of 96, made strong magnets' net moments 14% too large on average, and gave moments to 13 of 22 that have no magnetic order. Its competing phases and elements may have used any of our builds. Put on one zero, their energies agreed within 0.13 meV per atom in nine of ten, but about one magnetic run in fifty ended in another state."}, "notes": ["The moments are spins alone, and a site's is that within a sphere whose radius is about 0.4 of its atom's shortest bond.", "A label such as Er1 counts that element's sites, in the structure's order.", "The values with spin–orbit coupling rest on a further run, with no atom moved and the spins started along c. All the others leave it out. That run, and the one without it on the same k-points, are VASP's in r²SCAN, since our DFT code can't add it with our PAW files that hold 4f electrons in the core. VASP's hold them there too.", "Moments that are too large can reverse the polarisation's sign, as they do in iron.", "Er is calculated as trivalent, with its 4f electrons held in the core, so their moment and levels are left out. Its PAW file is pslibrary's, regenerated with an added f projector that was set by agreement with VASP.", "In our tests r²SCAN made most magnetic metals' net moments too large, a few by over half. A weak moment can be several times too large, and even a large one may not be real.", "The ground state's values with spin–orbit coupling are our DFT code's without it, plus the changes that VASP finds in r²SCAN, since our DFT code can't add it with our PAW files that hold 4f electrons in the core."], "caution": "Some of these results are doubtful; see the notes after them.", "structure": {"cell": {"a": 10.526, "b": 11.593, "c": 8.887}, "sites": [["Er", "4g", 0.1645, 0.1799, 0], ["Er", "8i", 0.1699, 0.4522, 0.2466], ["Mn", "4e", 0, 0, 0.2432], ["Mn", "8i", 0.0844, 0.7541, 0.2477], ["Sn", "4g", 0.0406, 0.6192, 0], ["Sn", "4g", 0.1325, 0.9, 0], ["Sn", "4h", 0.0352, 0.6213, 0.5], ["Sn", "4h", 0.1245, 0.905, 0.5], ["Sn", "8i", 0.1688, 0.1805, 0.3387]], "relaxed_in": "r²SCAN", "starting_structure": "a calculated one from the Materials Project"}, "values": {"magnetic_order_without_4f_moments": "ferromagnetic", "kind_of_order_is_decided_in_this_method": false, "net_moment_without_4f_moments_μB_per_formula_unit": 3.66, "magnetisation_without_4f_moments_T": 0.47, "site_moments_without_4f_moments_μB": {"Er1": -0.04, "Mn1": 3.88, "Mn2": 3.85, "Sn1": -0.03, "Sn2": -0.09, "Sn3": -0.06, "Sn4": -0.1, "Sn5": -0.07}, "spin_polarisation_at_fermi_level_percent_without_4f_moments": -20, "with_spin_orbit": {"sizes_of_spin_moments_without_4f_moments_μB": {"Mn": 3.87}, "net_spin_moment_without_4f_moments_μB_per_formula_unit": 3.67}, "without_it_on_the_same_k_points": {"sizes_of_spin_moments_without_4f_moments_μB": {"Mn": 3.87}, "net_spin_moment_without_4f_moments_μB_per_formula_unit": 3.67}, "list_of_orders": [{"order": "parallel spins", "energy_meV_per_magnetic_atom": 0}, {"order": "spins opposed in none of the Mn1–Mn2 pairs at 2.99 Å, all of the Mn1–Mn1 pairs at 4.32 Å and all of the Mn2–Mn2 pairs at 5.26 Å", "energy_meV_per_magnetic_atom": 7.6}, {"order": "spins opposed in none of the Mn1–Mn2 pairs at 2.99 Å, all of the Mn1–Mn1 pairs at 4.32 Å and none of the Mn2–Mn2 pairs at 5.26 Å", "energy_meV_per_magnetic_atom": 10.4}, {"order": "spins opposed in all of the Mn1–Mn2 pairs at 2.99 Å, all of the Mn1–Mn1 pairs at 4.32 Å and none of the Mn2–Mn2 pairs at 5.26 Å", "energy_meV_per_magnetic_atom": 52}]}, "ground_state": {"method": "r²SCAN", "program": "our DFT code", "energy_above_hull_meV_per_atom": 0}, "notes_on_the_results": {"notes": ["By their coarse meshes of k-points, the list's energies can be several meV off.", "The polarisation is averaged over about 0.1 eV, and is negative since it favours the minority spin.", "The magnetic order is undecided, since the lowest states are too close to rank with confidence. One of them has opposed spins and no net moment, and the values are for another.", "This is the lowest state found from 24 collinear starts. The list's distances and energies, per Mn, are from rougher runs with fewer k-points, on the structure relaxed from parallel spins. With the two compared states relaxed and with the full k-points, the best other state lies 0.3 meV per Mn higher. The best other state turns over less often than the simplest orders do, as with two layers up and two down, or unevenly, as with one spin in four. Against parallel spins, the lowest of the simplest lies at +20 meV per Mn with the full k-points. The list leaves out further states, from +27 up."]}}